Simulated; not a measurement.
{"formula": "ScNi3", "space_group": "P6_3/mmc", "property": "magnetic ground state among collinear orders", "method": {"name": "r²SCAN", "program": "dft", "known_error": "On metals of V to Ni other than oxides and halides in our tests, it told rightly whether a magnet has a net moment or is an antiferromagnet in 82 of 96, made strong magnets' net moments 14% too large on average, and gave moments to 13 of 22 that have no magnetic order. Its competing phases and elements may have used any of our builds. Put on one zero, their energies agreed within 0.13 meV per atom in nine of ten, but about one magnetic run in fifty ended in another state."}, "notes": ["The moments are spins alone, and a site's is that within a sphere whose radius is about 0.4 of its atom's shortest bond.", "Moments that are too large can reverse the polarisation's sign, as they do in iron.", "In our tests r²SCAN made most magnetic metals' net moments too large, a few by over half. A weak moment can be several times too large, and even a large one may not be real."], "caution": "Some of these results are doubtful; see the notes after them.", "values": {"magnetic_order": "ferromagnetic", "kind_of_order_is_decided_in_this_method": false, "net_moment_μB_per_formula_unit": 0.57, "magnetisation_T": 0.13, "site_moments_μB": {"Sc": -0.07, "Ni": 0.27}, "spin_polarisation_at_fermi_level_percent": -74, "list_of_orders": [{"order": "parallel spins", "energy_meV_per_magnetic_atom": 0}, {"order": "spins opposed in 2/3 of the Ni–Ni pairs at 2.82 Å", "energy_meV_per_magnetic_atom": 1.9}, {"order": "no moments", "energy_meV_per_magnetic_atom": 14.8}]}, "structure": {"cell": {"a": 5.272, "c": 4.173}, "sites": [["Sc", "2c", "1/3", "2/3", 0.25], ["Ni", "6h", 0.8449, 0.6898, 0.25]], "relaxed_in": "r²SCAN", "starting_structure": "a calculated one from the Materials Project"}, "ground_state": {"method": "r²SCAN", "program": "dft", "energy_above_hull_meV_per_atom": 51}, "notes_on_the_results": {"notes": ["By their coarse meshes of k-points, the list's energies can be several meV off.", "The polarisation is averaged over about 0.1 eV, and is negative since it favours the minority spin.", "The crystal lies 51 meV per atom above another structure of this formula, one built by analogy with a form of YNi₃, in space group R-3m.", "The magnetic order is undecided, since the lowest states are too close to rank with confidence. One of them has opposed spins and no net moment, and the values are for another. DFT often gives a metal weak moments that the real one lacks, so this one's may not be real.", "This is the lowest state found from 12 collinear starts. The list's distances and energies, per Ni, are from rougher runs with fewer k-points, on the structure relaxed from parallel spins. With the two compared states relaxed and with the full k-points, the best other state lies 1.7 meV per Ni higher."]}}